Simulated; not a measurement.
{"material": "amorphous Ge₃₇As₂₃Se₄₀", "nominal_atomic_percent": {"As": 23.0, "Ge": 37.0, "Se": 40.0}, "how_its_cells_were_made": "A learned potential (a NEP) cooled 6 melts of about 100 atoms (starting temperature 1200 K) at 0.7 K/ps, under 0.3 GPa, and another, PET-MAD, annealed them. VASP, in r²SCAN+rVV10 without spin, then relaxed each glass's atoms and volume at 0 K. The melts were cooled under a load, which was chosen to bring six trial glasses near their measured densities. So fast a quench leaves more disorder than a real glass has, and the composition may really crystallise or unmix.", "cells": 6, "density": {"method": "The volume that VASP's r²SCAN+rVV10 gave after the learned potential's quench.", "known_error": "It was about 4% under the measured density in 32 chalcogenide glasses and films.", "g_per_cm3": 4.71}, "thermal_conductivity": {"method": "Calculated by the harmonic theory of Allen and Feldman, in r²SCAN+rVV10 without spin, by our plane-wave PAW DFT code. That relaxed each cell's atoms again at its volume, to 0.003 eV/Å, and found its force constants by perturbation theory, at 300 eV and Γ. They were interpolated to 4×4×4 wavevectors, with the long-ranged forces of the Born charges. A mode's diffusivity sums its couplings to the others by the heat flux, and we gave that sum's delta function a Gaussian's standard deviation of 0.42 to 0.46 meV, which is four spacings of the lower half of the modes. The modes have Bose–Einstein statistics, and the structure is frozen at every temperature. Anharmonicity, the long free paths of sound waves, any electrons' heat and a film's interfaces are left out.", "known_error": "It usually reads low, and it failed its check on changes. For about 35 chalcogenide glasses and films at room temperature, it gave a median of about 0.75 of the measured value, and 0.6 to 1.15 for eight in ten. Most bulk selenides read about 0.7, as did Ge₂Sb₂Te₅, the best-measured film, while one laboratory's films and two Te-rich glasses mostly read high. It followed the changes among bulk Ge–Ga–Se glasses, but among like tellurides it did worse than assuming none. Other temperatures are unchecked, and many such glasses soften or crystallise below 600 K.", "numerical_tests": "In tests on about ten chalcogenide cells, another k-point moved the value at 300 K by up to 4%, and the recommended 500 eV by about 1% at most. Leaving out the Born charges' forces lowered it by 2 to 6%. VASP's force constants, with our own sum, gave 7% more in one cell. Twice the atoms moved GeSe₂'s by −1 ± 3%.", "at_300_k_w_per_m_k": 0.19, "its_standard_error_over_the_cells": 0.003, "by_cell_at_300_k_w_per_m_k": {"1": 0.194, "2": 0.186, "3": 0.186, "4": 0.199, "5": 0.196, "6": 0.18}, "thermal_diffusivity_at_300_k_mm2_per_s": 0.129, "by_temperature_w_per_m_k": {"100 K": 0.168, "150 K": 0.18, "200 K": 0.186, "250 K": 0.189, "300 K": 0.19, "400 K": 0.192, "500 K": 0.193, "600 K": 0.193}}, "minimum_thermal_conductivity": {"method": "Cahill and Pohl's formula, for comparison, with the speeds of sound from Voigt's averages of VASP's r²SCAN+rVV10 elastic constants. For those a learned potential proposed how the ions follow a strain.", "known_error": "It reads high. For about 35 chalcogenides, the value at 300 K was a median 1.3 times the measured one, and 1.1 to 2.1 for eight in ten. Such cells' Young's moduli average about 14% under the measured ones, so the speeds are probably a little low.", "longitudinal_and_transverse_speeds_km_per_s": [2.85, 1.6], "at_300_k_w_per_m_k": 0.37, "at_high_temperature_w_per_m_k": 0.38}, "thermodynamics": {"method": "Our harmonic sums over the same r²SCAN+rVV10 modes of our DFT code, at constant volume.", "known_error": "They weren't checked against measurements. They leave out anharmonicity, expansion, the glass transition and the configurational entropy.", "heat_capacity_j_per_g_k": {"100 K": 0.222, "150 K": 0.269, "200 K": 0.292, "250 K": 0.305, "300 K": 0.312, "400 K": 0.319, "500 K": 0.323, "600 K": 0.325}, "vibrational_entropy_at_300_k_j_per_k_and_mole_of_atoms": 38.6, "zero_point_energy_mev_per_atom": 28.1}, "vibrations": {"method": "Our sums over the same harmonic r²SCAN+rVV10 modes and Allen–Feldman diffusivities of our DFT code, with the cells pooled. A participation ratio is 1 where all atoms share a mode's energy equally.", "known_error": "They weren't checked against measurements. In four cells of various glasses, VASP's wavenumbers agreed within about 5 cm⁻¹ (root mean square). So small a cell describes the lowest band poorly, and overstates a localised mode's participation ratio.", "columns": ["per cent of the modes", "their mean diffusivity in mm²/s", "per cent of the conductivity at 300 K", "their mean participation ratio at Γ", "per cent of the infrared intensity at Γ, by the Born charges of every cell"], "by_wavenumber_per_cm": {"0 to 20": [1.0, 0.816, 6.6, 0.28, 0.2], "20 to 40": [5.7, 0.377, 17.6, 0.47, 1.1], "40 to 60": [9.1, 0.271, 19.9, 0.46, 2.0], "60 to 80": [10.6, 0.212, 18.2, 0.48, 3.7], "80 to 100": [10.6, 0.16, 13.6, 0.49, 4.5], "100 to 120": [8.6, 0.128, 8.8, 0.45, 5.0], "120 to 140": [5.5, 0.074, 3.3, 0.32, 3.9], "140 to 160": [3.7, 0.046, 1.3, 0.2, 4.9], "160 to 180": [4.5, 0.04, 1.4, 0.19, 6.7], "180 to 200": [6.2, 0.037, 1.7, 0.19, 10.5], "200 to 220": [5.8, 0.031, 1.3, 0.17, 9.6], "220 to 240": [7.1, 0.03, 1.6, 0.18, 14.2], "240 to 260": [8.9, 0.038, 2.5, 0.22, 16.3], "260 to 280": [6.6, 0.026, 1.2, 0.16, 9.1], "280 to 300": [4.6, 0.021, 0.7, 0.11, 5.7], "300 to 320": [1.3, 0.011, 0.1, 0.07, 2.6]}}, "dielectric_response": {"method": "Perturbation theory in r²SCAN+rVV10 by our DFT code, on one shifted k-point, with the ions' part from the harmonic modes at Γ. One soft mode can dominate that part in a cell, so these are medians over every cell.", "known_error": "These weren't checked against measurements, and defect levels in a quenched cell's gap can inflate them. In 99 chalcogenide cells the electronic constant was a median 6% above that of a method in VASP, and the static one 9%. In every cell, the program warned that the k-points may be too few for this response.", "electronic_dielectric_constant": 11.2, "static_dielectric_constant": 18.0, "mean_born_charges_e": {"As": -0.21, "Ge": 1.99, "Se": -1.76}}, "run_times": ["r²SCAN+rVV10 relaxation, perturbation theory with a field and Allen–Feldman sums in our DFT code, 6 runs (97 to 103 atoms): 961 to 1,199 s each on 16 vCPUs (AMD EPYC)."]}